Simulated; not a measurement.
{"step": "H in the O vacancy + H on a nearby anion → the vacancy + H₂, in a cell of charge +2", "site": "a vacancy of O", "place": "0.1 Å into the amorphous Al₂O₃ from interface 1, amorphous ZrO₂ under amorphous Al₂O₃", "stack": "amorphous ZrO₂ on amorphous Al₂O₃", "series": ["the reactions of one O vacancy (at O221, a vacancy of O) in a stack of amorphous ZrO₂ on amorphous Al₂O₃, by the reagent", "the step H in the O vacancy + H on a nearby anion → the vacancy + H₂, in a cell of charge +2, at the O vacancy of amorphous ZrO₂ in a stack of amorphous ZrO₂ on amorphous Al₂O₃, by its depth at interface 1, amorphous ZrO₂ under amorphous Al₂O₃", "H in the O vacancy + H on a nearby anion → the vacancy + H₂, in a cell of charge +2, at the vacancy that O221 leaves in a stack of amorphous HfO₂ on amorphous Al₂O₃, and in stacks made from the same glass, by the share of Zr among Hf and Zr"], "model": "The clean cell has 250 atoms and is 11.0 × 11.0 Å in the plane. It repeats 12 Å of amorphous ZrO₂ and 11 Å of amorphous Al₂O₃, with no vacuum. The periodic stack has 12 Å of amorphous ZrO₂ and 11 Å of amorphous Al₂O₃, with two abrupt interfaces and no hydrogen. Both glasses were melted and quenched together, with walls to keep their cations from mixing, on the learned potential NEP89, and then annealed on the learned potential PET-MAD, while a restraint kept the layers from polarising along the normal. This one was chosen from 8 that r²SCAN relaxed, by their energies, gaps, built-in fields and odd coordinations. It was made with Hf, of which Zr then replaced all. r²SCAN aged it by keeping whichever of 294 local disturbances lowered it, and relaxed its atoms and its period at a fixed area. The glass rearranged a little on that replacement, with atoms moving by up to 1.3 Å. It is one model of many possible local structures.", "method": "Plane-wave PAW DFT in our DFT code, with waves that fade out about a cutoff of 510 eV and end at 561, the one k-point (¼, ¼, ¼) and 0.01 eV of Gaussian smearing. A model of springs sketched routes for this step, with its possible partners and the sides from which they meet. A learned potential followed those, and proposed 4 routes. The meta-GGA r²SCAN took a single point at each one's top, and relaxed the ends of the lowest 1, with all atoms free in a fixed lattice. It ran a climbing-image nudged elastic band of five inner images on 1 of them. That path dipped under an end, so it was run again from the dip. The screened hybrid HSE06 then relaxed that route's ends and band again. The values in the double range-separated hybrid HISS are single points on HSE06's structures. A charge's periodic images are removed by this study's own solution of Komsa and Pasquarello's model for layered dielectrics. A band edge is the bulk's in the same functional, lined up by the potential in its layer. Every functional's start, top and end were solved with a search for lower electronic states. This is one step at one site of one model, and another mechanism can be lower. The energies have no vibrations, tunnelling or temperature.", "known_errors": "Against 10 measured activation energies of H₂'s reaction with dangling bonds and of the H's loss, with zero-point terms, HSE06 was 0.35 eV off on average (16% of their size). That missed our marks, but beat predicting no change between like cases. The others' mean misses were: HISS 0.36 eV (17%), r²SCAN 0.39 eV (18%). At the Si and Ge of a channel, its barriers counted from H₂ in the gas were on average 0.33 eV too low (21%), and its energies to free an H atom 0.48 eV too high (18%). Some of the measured barriers count from H₂ dissolved in the oxide, which could move that first error by 0.1 eV (6%) either way. Those are all in Si, SiGe, SiC or SiO₂, and no other material's, passivant's or step's energy was checked. In 162 cases drawn at random, a wider search from another seed found a top over 0.1 eV lower in r²SCAN for 11, by up to 1.05 eV (65% of its barrier). In 124 cases, VASP's r²SCAN barrier on the same structures differed by 0.01 eV on average (0.9%).", "notes": ["In HSE06 O50 has left its own site at the end, and lies 0.3 Å from the vacancy's. So the vacancy has moved, and the energies that use the end include that move.", "In HSE06 and r²SCAN an atom over 5 Å away moves by over 0.4 Å between the ends, so the energies may include a change in the stack itself.", "The two paths differ in whether Zr9–O237 and O100–Al172 change, so some of the functionals' spread may come from that."], "conventions": "The reaction energy is the end's less the start's. Each is this route's own local minimum, with the reactants or the products side by side, and their lowest form can lie well under it. Atoms keep their numbers in the clean stack, but for added ones and the site's own H, which follow those, and z runs across the layers. Each near atom is given in one periodic image, so a bond may cross the cell's edge. An IAO charge is an atom's charge in our DFT code's intrinsic atomic orbitals. This thin cell's gap is wider than the bulk's, so it can hold a carrier on atoms that it would leave in a thick layer.", "bonds_in_HSE06": {"broken": ["Zr2–O100", "Zr7–O52", "Zr17–O50", "Zr36–O237", "O86–Al161", "O115–Al126", "O116–H252", "Al123–O245", "Al123–H251"], "formed": ["Zr9–O237", "Zr40–O226", "O96–Al146", "O100–Al172", "O116–Al123", "H251–H252"]}, "barrier_eV": {"HSE06": 0.41, "HISS": 0.41, "r²SCAN": 0.22}, "reverse_barrier_eV": {"HSE06": 1.13, "HISS": 1.11, "r²SCAN": 1.22}, "reaction_energy_eV": {"HSE06": -0.72, "HISS": -0.69, "r²SCAN": -1.0}, "agreement_of_the_functionals": {"spread_of_the_barrier": "0.19 eV, or 46% of HSE06's barrier", "all_give_the_reaction_energy_one_sign": true}, "paths": {"HSE06": {"distance_along_it_angstrom": [0.0, 0.76, 1.59, 3.14, 4.68, 6.2, 6.23], "uncorrected_energy_eV": [0.0, 0.05, 0.4, 0.12, -0.47, -0.66, -0.66], "lengths_angstrom": {"Zr2–O100": [2.25, 2.26, 2.28, 2.83, 3.33, 3.36, 3.36], "Zr2–H251": [2.67, 2.76, 2.92, 3.34, 3.88, 4.29, 4.29], "Zr7–O52": [2.58, 2.57, 2.58, 2.62, 2.73, 2.97, 2.97], "Zr9–O237": [2.87, 2.8, 2.78, 2.79, 2.7, 2.26, 2.26], "Zr15–H251": [2.68, 2.8, 2.84, 2.74, 3.25, 3.72, 3.72], "Zr17–O50": [2.19, 2.21, 2.35, 2.61, 3.1, 3.31, 3.31], "Zr36–O237": [2.2, 2.26, 2.25, 2.29, 2.41, 3.09, 3.09], "Zr40–O226": [3.25, 3.21, 3.21, 3.12, 2.41, 2.33, 2.33], "O86–Al161": [2.08, 2.57, 2.57, 2.6, 2.64, 2.72, 2.72], "O96–Al146": [2.99, 3.01, 3.03, 2.81, 2.61, 2.23, 2.23], "O100–Al172": [2.83, 2.81, 2.81, 2.07, 1.88, 1.86, 1.86], "O115–Al126": [2.05, 2.04, 2.05, 2.1, 2.29, 2.59, 2.59], "O116–Al123": [2.85, 2.83, 2.81, 2.44, 1.97, 1.93, 1.93], "O116–H252": [0.99, 1.0, 1.61, 2.0, 2.12, 2.48, 2.5], "Al123–O245": [1.99, 2.0, 1.98, 2.19, 2.63, 2.77, 2.77], "Al123–H251": [1.82, 1.78, 2.19, 3.1, 3.33, 3.24, 3.24], "H251–H252": [1.48, 1.38, 0.8, 0.75, 0.74, 0.74, 0.74]}}, "r²SCAN": {"distance_along_it_angstrom": [0.0, 0.94, 1.78, 2.87, 3.95, 5.01, 5.93], "uncorrected_energy_eV": [0.0, 0.03, 0.2, -0.15, -0.66, -0.89, -0.94], "lengths_angstrom": {"Zr2–O100": [2.68, 2.96, 3.2, 3.34, 3.39, 3.39, 3.4], "Zr2–H251": [2.48, 2.71, 3.13, 3.4, 3.75, 3.99, 4.26], "Zr7–O52": [2.59, 2.62, 2.61, 2.63, 2.66, 2.78, 2.9], "Zr15–H251": [2.89, 2.98, 3.06, 2.89, 3.12, 3.51, 3.73], "Zr17–O50": [2.18, 2.21, 2.37, 2.57, 2.87, 3.19, 3.3], "Zr36–O237": [2.19, 2.31, 2.27, 2.28, 2.32, 2.74, 3.02], "Zr40–O226": [3.08, 2.5, 2.39, 2.36, 2.32, 2.29, 2.29], "O86–Al161": [2.08, 2.56, 2.55, 2.56, 2.57, 2.62, 2.65], "O96–Al146": [2.55, 2.57, 2.65, 2.62, 2.53, 2.33, 2.19], "O115–Al126": [2.14, 2.15, 2.16, 2.2, 2.29, 2.46, 2.58], "O116–Al123": [2.84, 2.81, 2.75, 2.52, 2.06, 1.95, 1.93], "O116–H252": [1.0, 1.02, 1.34, 1.79, 2.01, 2.11, 2.51], "Al123–O245": [2.06, 2.12, 2.15, 2.31, 2.56, 2.73, 2.78], "Al123–H251": [1.8, 1.76, 1.88, 2.64, 3.13, 3.41, 3.22], "H251–H252": [1.31, 1.25, 0.87, 0.75, 0.74, 0.74, 0.74]}}}, "hydrogen's_vibrations_in_r²SCAN": {"moving_atoms_with_all_others_held": ["H251", "H252"], "harmonic_modes_per_cm": {"start": [668, 935, 1087, 1271, 1336, 2789], "top": [99, 577, 929, 1215, 1508, 2555], "end": [221, 360, 448, 586, 708, 4356]}, "note": "The top's unstable mode needs atoms that are held here, so it isn't among these, and the top's zero-point term keeps a mode too many.", "zero_point_energy_to_add_eV": {"barrier": {"H": -0.075, "D": -0.053}, "reverse_barrier": {"H": 0.013, "D": 0.009}, "reaction_energy": {"H": -0.087, "D": -0.062}}}, "rates": {"about": "Estimates as (kT/h) exp(−barrier/kT), with any zero-point term above, and with no entropy or tunnelling. They are for atoms that already lie as at that end, so the supply of a reactant isn't in them. A barrier under 0.15 eV has none, nor has a path with no top between its ends, or an end that is held or that lies over a dip. The isotope ratio is from the harmonic partition functions of the modes above. An error of 0.1 eV is a factor of 18 at 125 °C, and of 6 at 400 °C.", "forward at 125 °C": {"log10_per_second": {"HSE06": 8.7, "HISS": 8.7}, "spread_in_decades": 0.0, "rate_over_that_with_D_for_every_moving_H": 1.4}, "forward at 400 °C": {"log10_per_second": {"HSE06": 10.6, "HISS": 10.6}, "spread_in_decades": 0.0, "rate_over_that_with_D_for_every_moving_H": 1.2}, "reverse at 125 °C": {"log10_per_second": {"HSE06": -1.5, "HISS": -1.3, "r²SCAN": -2.7}, "spread_in_decades": 1.4, "rate_over_that_with_D_for_every_moving_H": 1.2}, "reverse at 400 °C": {"log10_per_second": {"HSE06": 4.6, "HISS": 4.7, "r²SCAN": 3.9}, "spread_in_decades": 0.8, "rate_over_that_with_D_for_every_moving_H": 1.3}}, "electrons_in_HSE06": {"gap of amorphous ZrO₂, eV": 5.06, "start": {"iao_charges": {"H251": -0.33, "H252": 0.36, "Al123": 1.09, "Zr15": 1.58, "Zr2": 1.64, "O116": -0.78}, "localised orbitals over the valence edge of amorphous ZrO₂": [{"eV": -0.15, "spin": "both", "filling": 1.0, "largest_shares": {"H251": 0.41, "O100": 0.09, "O50": 0.08}}]}, "top": {"iao_charges": {"H251": -0.09, "H252": 0.12, "Al123": 1.22, "Zr15": 1.57, "Zr2": 1.66, "O116": -0.93}, "localised orbitals over the valence edge of amorphous ZrO₂": [{"eV": -0.52, "spin": "both", "filling": 1.0, "largest_shares": {"O116": 0.22, "O188": 0.06, "O119": 0.04, "H251": 0.03}}, {"eV": -0.09, "spin": "both", "filling": 1.0, "largest_shares": {"O116": 0.53, "O119": 0.13}}]}, "end": {"iao_charges": {"H251": 0.06, "H252": -0.02, "Al123": 1.26, "Zr15": 1.62, "Zr2": 1.64, "O116": -0.9}, "localised orbitals over the valence edge of amorphous ZrO₂": [{"eV": 4.96, "spin": "both", "filling": 0.0, "largest_shares": {"Zr15": 0.24, "Zr17": 0.04, "Zr31": 0.04}}]}}, "ends_in_HSE06": {"start": [{"atom": "H251", "bonds_angstrom": {"Al123": 1.823}}, {"atom": "H252", "bonds_angstrom": {"O116": 0.985}}, {"atom": "Al123", "bonds_angstrom": {"H251": 1.823, "O100": 1.859, "O188": 1.872, "O201": 1.887, "O245": 1.989, "O50": 2.023}}, {"atom": "Zr15", "bonds_angstrom": {"O179": 1.941, "O50": 2.044, "O44": 2.047, "O103": 2.062, "O226": 2.104}}, {"atom": "Zr2", "bonds_angstrom": {"O48": 2.005, "O226": 2.059, "O210": 2.11, "O247": 2.111, "O50": 2.199, "O100": 2.245}}, {"atom": "O116", "bonds_angstrom": {"H252": 0.985, "Al140": 1.724, "Al152": 1.886}, "bond_angles_degrees": [110.7, 115.5, 120.9]}], "end": [{"atom": "H251", "bonds_angstrom": {"H252": 0.744}}, {"atom": "H252", "bonds_angstrom": {"H251": 0.744}}, {"atom": "Al123", "bonds_angstrom": {"O100": 1.826, "O188": 1.829, "O50": 1.864, "O116": 1.927, "O201": 2.031}}, {"atom": "Zr15", "bonds_angstrom": {"O103": 1.977, "O179": 1.991, "O44": 2.011, "O50": 2.097, "O226": 2.249, "O66": 2.751}}, {"atom": "Zr2", "bonds_angstrom": {"O48": 1.981, "O210": 2.038, "O226": 2.041, "O247": 2.043, "O50": 2.143}}, {"atom": "O116", "bonds_angstrom": {"Al140": 1.763, "Al152": 1.837, "Al123": 1.927}, "bond_angles_degrees": [92.8, 110.8, 153.5]}]}, "near_atoms_in_HSE06_angstrom": {"start": {"H252": [0.33, 0.19, 0.55], "H251": [-0.46, 0.13, -0.7], "O116": [0.69, 0.42, 1.44], "Al123": [-1.62, 1.33, 0.03], "O100": [-0.17, 2.48, 0.19], "O188": [-1.81, 0.74, 1.8], "O208": [-1.69, -2.15, 0.23], "Al140": [1.8, -0.71, 2.1], "O50": [-1.53, 1.82, -1.93], "Al131": [2.71, -0.36, -1.04], "Al152": [0.98, 2.27, 1.58], "O82": [1.73, -1.08, -2.23], "O247": [2.35, 1.37, -1.05], "Al159": [-2.29, -0.99, 1.54], "O245": [-2.99, -0.08, -0.25], "O228": [2.83, -0.64, 0.7], "Zr2": [0.63, 2.25, -1.9], "Zr15": [-1.56, 0.18, -3.14], "O226": [0.35, 0.99, -3.5], "O78": [1.5, -2.46, 2.36], "O117": [-0.18, -3.36, -1.87], "O191": [2.9, 2.19, 1.5], "O119": [0.37, 2.16, 3.28], "Al148": [-1.14, -3.77, -0.44], "O201": [-3.08, 2.51, -0.16], "O244": [2.64, -3.07, -0.49], "O44": [-2.82, -1.4, -2.79], "O103": [-0.48, -1.45, -3.79], "O63": [2.03, -0.26, 3.79], "Al158": [-4.24, 1.22, -0.57], "O96": [1.19, 4.18, 1.57], "O210": [-0.4, 4.08, -2.14], "Zr17": [-2.39, 3.81, -1.64], "O48": [1.88, 3.41, -2.96], "O66": [-4.28, 0.92, -2.32], "Al172": [-0.21, 5.16, 1.13], "O179": [-2.18, 0.54, -4.95], "O115": [1.5, -4.4, 4.54], "Zr40": [-0.94, 2.07, -6.29], "Al146": [0.28, 5.39, 4.15], "Al126": [2.81, 5.28, 5.41], "O237": [-5.46, 2.22, -5.76], "Zr9": [3.99, 4.63, -5.82], "Zr36": [-4.0, 2.07, -7.4], "O52": [4.53, 4.67, -7.77], "Al161": [-0.62, 2.06, 10.27], "Zr7": [3.55, -5.3, -9.92], "O86": [-2.25, 2.49, 11.5]}, "top, those over 0.1 Å from the start": {"H252": [0.0, 0.0, 0.0], "H251": [-0.38, -0.19, -0.68], "Al123": [-1.67, 1.38, 0.13], "Al140": [1.7, -0.68, 2.08], "O50": [-1.46, 1.63, -1.79], "Al131": [2.62, -0.4, -1.01], "Al152": [0.95, 2.17, 1.58], "O82": [1.55, -1.07, -2.17], "O44": [-2.66, -1.46, -2.77], "O103": [-0.47, -1.43, -3.94], "Al158": [-4.24, 1.12, -0.59], "O210": [-0.47, 4.01, -2.21], "Al161": [-0.43, 2.04, 10.18], "O86": [-2.48, 2.56, 11.64]}, "end, those over 0.1 Å from the start": {"H252": [0.59, -1.12, -0.39], "H251": [0.02, -1.47, -0.06], "O116": [0.51, 0.83, 1.17], "Al123": [-1.12, 1.52, 0.41], "O100": [-0.33, 3.14, 0.68], "O188": [-1.92, 0.76, 1.87], "O208": [-1.74, -2.25, 0.24], "Al140": [1.51, -0.43, 1.89], "O50": [-0.78, 1.04, -1.36], "Al152": [1.04, 2.49, 1.77], "O82": [1.72, -0.91, -2.37], "O247": [2.39, 1.45, -1.15], "Al159": [-2.4, -0.99, 1.51], "O245": [-3.13, -0.31, -0.15], "O228": [2.77, -0.44, 0.66], "Zr2": [0.83, 2.1, -2.3], "Zr15": [-1.65, 0.07, -3.0], "O226": [0.11, 1.12, -3.94], "O78": [1.31, -2.24, 2.16], "O119": [0.42, 2.28, 3.41], "Al148": [-1.19, -3.87, -0.43], "O201": [-2.81, 2.39, -0.31], "O244": [2.53, -2.92, -0.54], "O44": [-2.92, -1.46, -2.74], "O103": [-0.56, -1.43, -3.68], "O63": [1.92, -0.17, 3.65], "Al158": [-4.1, 1.14, -0.51], "O96": [1.29, 4.42, 2.01], "O210": [-0.44, 3.69, -2.27], "Zr17": [-2.41, 3.92, -1.56], "O48": [1.99, 3.44, -3.18], "O66": [-4.16, 0.92, -2.28], "Al172": [-0.29, 4.95, 1.1], "O179": [-2.26, 0.5, -4.85], "O115": [1.38, -4.32, 4.1], "Zr40": [-0.88, 1.84, -5.93], "Al146": [0.4, 5.27, 3.86], "Al126": [2.94, 5.17, 5.51], "O237": [-5.86, 2.47, -5.43], "Zr9": [4.06, 4.44, -5.71], "Zr36": [-3.72, 2.1, -7.63], "O52": [4.73, 4.43, -7.62], "Al161": [-0.37, 2.01, 10.16], "Zr7": [3.53, -5.3, -10.02], "O86": [-2.58, 2.59, 11.63]}}, "run_times": ["r²SCAN relaxation in our DFT code (250 atoms): 46 s on 16 vCPUs (AMD EPYC).", "r²SCAN single point with a search for lower states in our DFT code, 4 runs (250 to 251 atoms): 138 to 730 s each on 16 vCPUs (AMD EPYC, Intel Xeon).", "sketches of the reaction's routes from a model of springs: 4 s on 2 vCPUs (Intel Xeon).", "searches for saddles and their ends with a learned potential, and not DFT (251 atoms): 33 s on one shared H100.", "r²SCAN single point in our DFT code, 4 runs (251 atoms): 39 to 105 s each on 16 vCPUs (AMD EPYC, Intel Xeon).", "r²SCAN relaxation of a reaction's end in our DFT code, 4 runs (251 atoms): 179 to 344 s each on 16 vCPUs (AMD EPYC, Intel Xeon).", "r²SCAN elastic band in our DFT code, 2 runs (251 atoms): 948 to 2,705 s each on 16 vCPUs (AMD EPYC, Intel Xeon).", "HSE06 relaxation in our DFT code (250 atoms): 357 s on 16 vCPUs (AMD EPYC).", "HSE06 single point with a search for lower states in our DFT code (250 atoms): 613 s on 32 vCPUs (AMD EPYC).", "HSE06 relaxation of a reaction's end in our DFT code, 2 runs (251 atoms): 496 to 799 s each on 16 vCPUs (AMD EPYC, Intel Xeon).", "HSE06 elastic band in our DFT code (251 atoms): 3,362 s on 32 vCPUs (AMD EPYC).", "HSE06 single point with a search for lower states in our DFT code, 3 runs (251 atoms): 38 to 39 s each on one H100.", "HISS single point with a search for lower states in our DFT code, 3 runs (251 atoms): 54 to 60 s each on one H100.", "HISS single point with a search for lower states in our DFT code (250 atoms): 638 s on 32 vCPUs (AMD EPYC).", "r²SCAN displacements of hydrogen in our DFT code, 3 runs (251 atoms): 472 to 940 s each on 16 vCPUs (Intel Xeon)."]}